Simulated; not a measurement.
{"formula": "NaCa2IO6", "space_group": "P2_1/c", "property": "point defect", "of": {"defect": "F on O's site", "site": ["O", "4e", 0.2636, 0.7333, 0.4276]}, "method": {"name": "HSE06 supercell at one k-point, with the atoms held where r²SCAN left them after a search in PBEsol, and corrected for its size", "program": "VASP 6.6.1, with our DFT code for the band gap and the permittivities, and pydefect 0.10.1 for the correction"}, "notes": ["Charges from +1 to −1 were calculated, in a supercell of 80 atoms whose images lie 11.0 Å apart. There, at one mean-value k-point, away from Γ, VASP relaxed twelve defect structures with PBEsol, and then, with r²SCAN, the best at each charge that the defect held. A relaxation stops, often at its first step in the second functional, once it is predicted to gain under 4 meV more in the first or 8 meV in the second, and that gain is counted. One that runs out of steps may have up to 50 meV left. The size correction (after Kumagai and Oba) uses a static permittivity of 8.8 to 12.4 by axis. Of three sites it is on the one that is lowest at a charge of +1, by 0.07 and 0.17 eV in PBEsol. Its other charges were started only there, and on another site its levels may differ.", "VASP then ran HSE06 on three of the defect's structures and on the perfect cell, with the atoms held. Those are the states that were stable in r²SCAN or might become so, and the hybrid hasn't tested any other charge. The valence-band top is the perfect cell's highest level, moved by r²SCAN's step from its k-point to the true top, and the gap of 4.9 eV is HSE06's by our DFT code. These values leave out spin–orbit coupling, which hardly changes the ground state's gap.", "Only the nearest neighbours are listed, so longer bonds may be left out.", "The remaining notes are on the crystal's structure and ground state.", "The gap in r²SCAN is typically 20 to 30% too narrow, by our tests."], "caution": "Some of these results are doubtful; see the notes after them.", "structure": {"cell": {"a": 5.517, "b": 5.797, "c": 9.566, "beta": 124.07}, "sites": [["Na", "2a", 0, 0, 0], ["Ca", "4e", 0.2246, 0.0593, 0.7436], ["I", "2d", 0.5, 0, 0.5], ["O", "4e", 0.1769, 0.1749, 0.4543], ["O", "4e", 0.2636, 0.7333, 0.4276], ["O", "4e", 0.3933, 0.0565, 0.2789]], "relaxed_in": "r²SCAN", "starting_structure": "a calculated one from the Materials Project"}, "values": {"host_band_gap_eV": 4.89, "stable_charges": [1, 0, -1], "transition_levels": [{"charges": "+1/0", "above_valence_band_eV": 3.11, "below_conduction_band_eV": 1.78}, {"charges": "0/-1", "above_valence_band_eV": 3.35, "below_conduction_band_eV": 1.54}]}, "ground_state": {"method": "r²SCAN", "program": "our DFT code", "energy_above_hull_meV_per_atom": 0, "magnetic_order": "none"}, "notes_on_the_results": {"notes": ["As the Fermi level rises through the gap, the defect's charge goes from +1 to 0, then −1. (+1/0) lies 3.11 eV above the valence-band top and 1.78 eV below the conduction-band bottom. (0/−1) lies 3.35 eV above the valence-band top and 1.54 eV below the conduction-band bottom.", "Counting from the valence-band top, the study from r²SCAN's energies, in the same gap, has (+1/0) at 3.00 eV; (0/−1) at 3.35 eV.", "At a charge of +1, it has 1 I at 2.13 Å, 1 Na at 2.35 Å and 2 Ca at 2.41 to 2.65 Å, where O had 1 I at 1.89 Å, 1 Na at 2.36 Å and 2 Ca at 2.37 to 2.54 Å. At a charge of 0, with one unpaired electron and 91% of the atoms' spin on one I and four O, it has 1 Na at 2.15 Å, 2 Ca at 2.27 to 2.45 Å and 1 I at 2.42 Å, where O had 1 I at 1.89 Å, 1 Na at 2.36 Å and 2 Ca at 2.37 to 2.54 Å, and lies 0.4 Å off the site. At a charge of −1, it has 1 Na at 2.07 Å and 2 Ca at 2.19 to 2.37 Å, where O had 1 I at 1.89 Å, 1 Na at 2.36 Å and 2 Ca at 2.37 to 2.54 Å (of which 1 I is now 2.59 Å away), and lies 0.6 Å off the site.", "HSE06 often makes so wide a gap too narrow, by a few tenths of an eV or, in the widest, by over 2 eV, so levels may lie further from one edge or both than is given, and one just inside the true gap may be missed."], "on_the_method": {"known_error": "Twenty donors' levels were 0.13 eV from measured ones on average, but the eight deeper than 0.1 eV were 0.3 off and the worst 1.2."}}, "run_times": {"this_property": ["Our DFT code, r²SCAN single point (20 atoms, 36 k-points): 14 s on 4 vCPUs (Intel Xeon).", "Our DFT code, HSE06 single point with band energies (20 atoms, 24 k-points, bands at 3 k-points): 67 s on 16 vCPUs (Intel Xeon).", "Our DFT code, r²SCAN single point with band energies (20 atoms, 72 k-points, bands at 4 k-points): 19 s on 4 vCPUs (Intel Xeon).", "Our DFT code, r²SCAN DFPT Γ-point phonons, permittivity and Born charges with their ground state (20 atoms, 36 k-points, further k-points of its own for the field's response): 41 s on 16 vCPUs (AMD EPYC).", "pydefect, finite-size charge corrections, 13 runs: 2 to 3 s each on 4 vCPUs (AMD EPYC), summing to 32 s.", "Its runs, timed or not, include those on the perfect crystal, and the semilocal search for the defect's structures."]}}